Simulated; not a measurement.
{"formula": "C6H2PO2F5", "space_group": "P2_1", "property": "electric field gradients and quadrupole couplings", "method": {"name": "r²SCAN+rVV10", "program": "dft", "known_error": "In our tests on 74 crystals, 83 quadrupole couplings of various elements lay typically 10% from the measured ones, and within 25% four times in five, though small ones can be far off."}, "notes": ["The gradients are for atoms at rest. Vzz is the tensor's principal value of largest size. A coupling is the size of eQVzz/h, for the isotope's tabulated quadrupole moment Q (Stone, IAEA, INDC(NDS)-0833, 2021). A site's number counts its element's sites in the structure's order.", "Our tests had no ²H. Where water or a CH₃, NH₃ or NH₄ group turns, a measured coupling is an average, and can be far smaller.", "The remaining notes are on the crystal's structure and ground state.", "In a crystal of molecules, the gap in r²SCAN+rVV10 was typically 35 to 45% narrower than by G₀W₀ in our tests."], "caution": "Some of these results are doubtful; see the notes after them.", "structure": {"cell": {"a": 5.934, "b": 5.814, "c": 10.704, "beta": 93.9}, "sites": [["C", "2a", 0.0971, 0, 0.3838], ["C", "2a", 0.1105, 0.1921, 0.7899], ["C", "2a", 0.1014, 0.6468, 0.2688], ["C", "2a", 0.116, 0.5479, 0.671], ["C", "2a", 0.216, 0.3946, 0.7565], ["C", "2a", 0.2062, 0.7979, 0.3543], ["H", "2a", 0.1, 0.2289, 0.0557], ["H", "2a", 0.472, 0.0007, 0.8872], ["P", "2a", 0.2457, 0.0184, 0.9137], ["O", "2a", 0.1363, 0.7888, 0.9229], ["O", "2a", 0.2561, 0.1721, 0.0327], ["F", "2a", 0.1966, 0.1471, 0.4644], ["F", "2a", 0.2199, 0.7426, 0.643], ["F", "2a", 0.214, 0.455, 0.244], ["F", "2a", 0.42, 0.4458, 0.8088], ["F", "2a", 0.4102, 0.7513, 0.4072]], "relaxed_in": "r²SCAN+rVV10", "starting_structure": "a calculated one from the Materials Cloud three-dimensional crystals database, as copied in the data set Massive Atomic Diversity"}, "values": {"sites": {"C1": {"Vzz_1e21_V_per_m2": 3.89, "asymmetry": 0.69}, "C2": {"Vzz_1e21_V_per_m2": 0.7, "asymmetry": 0.39}, "C3": {"Vzz_1e21_V_per_m2": 3.83, "asymmetry": 0.74}, "C4": {"Vzz_1e21_V_per_m2": 4.29, "asymmetry": 0.37}, "C5": {"Vzz_1e21_V_per_m2": 3.71, "asymmetry": 0.82}, "C6": {"Vzz_1e21_V_per_m2": 4.15, "asymmetry": 0.38}, "H1": {"Vzz_1e21_V_per_m2": 2.0, "asymmetry": 0.13, "isotope": "2H", "quadrupole_coupling_size_MHz": 0.138, "highest_NQR_line_MHz": 0.108}, "H2": {"Vzz_1e21_V_per_m2": 1.69, "asymmetry": 0.01, "isotope": "2H", "quadrupole_coupling_size_MHz": 0.117, "highest_NQR_line_MHz": 0.088}, "P": {"Vzz_1e21_V_per_m2": -3.84, "asymmetry": 0.94}, "O1": {"Vzz_1e21_V_per_m2": 8.17, "asymmetry": 0.19, "Vzz_axis": "towards a neighbouring P", "isotope": "17O", "quadrupole_coupling_size_MHz": 5.06, "highest_NQR_line_MHz": 1.51}, "O2": {"Vzz_1e21_V_per_m2": 10.4, "asymmetry": 0.72, "Vzz_axis": "at 38° to the line to its nearest atom, an H", "isotope": "17O", "quadrupole_coupling_size_MHz": 6.45, "highest_NQR_line_MHz": 1.79}, "F1": {"Vzz_1e21_V_per_m2": 28.9, "asymmetry": 0.17}, "F2": {"Vzz_1e21_V_per_m2": 28.9, "asymmetry": 0.11}, "F3": {"Vzz_1e21_V_per_m2": 28.5, "asymmetry": 0.18}, "F4": {"Vzz_1e21_V_per_m2": 28.3, "asymmetry": 0.13}, "F5": {"Vzz_1e21_V_per_m2": 29.2, "asymmetry": 0.12}}}, "ground_state": {"method": "r²SCAN+rVV10", "program": "dft", "energy_above_hull_meV_per_atom": 462, "magnetic_order": "none"}, "notes_on_the_results": {"notes": ["By Löwdin's projections, O1's p orbital along the axis of Vzz holds 1.54 electrons, and the two across it 1.77 each on average; O2's p orbital along the axis of Vzz holds 1.47 electrons, and the two across it 1.79 each on average. These counts move charge from anions to cations, so they compare only between sites with like neighbours, and to about 0.03 electron. In our tests such counts followed large changes of a gradient, but not always those of about 10%.", "Where the asymmetry is near 1, Vzz's sign and axis say little."]}, "run_times": {"this_property": ["r²SCAN+rVV10 single point with electric field gradients (32 atoms, 120 k-points): 19 s on 16 vCPUs (AMD EPYC).", "r²SCAN+rVV10 single point (32 atoms, 120 k-points): 29 s on 16 vCPUs (AMD EPYC).", "Together these used 13 vCPU-minutes."]}}